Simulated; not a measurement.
{"formula": "RhTe6Br3", "space_group": "R-3c", "property": "refractive index and optical absorption", "method": {"name": "r²SCAN+rVV10 by independent particles, moved to HSE06's gap, without excitons, local fields, phonons or spin–orbit coupling", "program": "dft", "known_error": "In our tests on 54 crystals with direct gaps over 1.2 eV, it missed the refractive index measured below the gap by 3% on average, while Abbe numbers were about a quarter too high, and absorption near the edge was often only half the measured."}, "notes": ["Local fields would lower the index and the absorption most for light polarised perpendicular to its chains.", "The onsets share the error of HSE06's gap. In our tests on 13 compounds of Ru, Rh or Os without moments, to which it gave under 2.3 eV, HSE06's gap was always wider than the measured one, by 0.35 eV on average.", "Coordinates of k are in the reciprocal axes of the conventional cell.", "The remaining notes are on the crystal's structure and ground state.", "In our tests on compounds of Rh, Ir, Pd, Pt or Au with oxygen or a halogen, the gap in r²SCAN+rVV10 was typically 30 to 50% narrower than HSE06's, which may itself be too wide.", "With spin–orbit coupling a gap in r²SCAN+rVV10 is usually too narrow, so it needn't be nearer the real one than the gap without."], "caution": "Some of these results are doubtful; see the notes after them.", "structure": {"cell": {"a": 14.77, "c": 9.807}, "sites": [["Rh", "6a", 0, 0, 0.25], ["Te", "36f", 0.0742, 0.1718, 0.0942], ["Br", "18e", 0.7304, 0, 0.25]], "relaxed_in": "r²SCAN+rVV10", "starting_structure": "a calculated one from the Materials Project"}, "values": {"refractive_index_at_long_wavelengths": 3.4, "electronic_permittivity": 11.5, "refractive_index_at_589_nm": 4.67, "refractive_index_at_589_nm_by_polarisation": {"across c": 4.56, "along c": 4.88}, "birefringence_at_long_wavelengths": 0.266, "birefringence_at_589_nm": 0.32, "abbe_number": null, "onset_of_direct_absorption_at_1_per_μm_eV": 1.91, "onset_above_band_gap_eV": 0.23, "onset_of_direct_absorption_at_10_per_μm_eV": 2.15, "direct_absorption_at_589_nm_per_μm": 8.8, "efficiency_of_an_ideal_solar_cell_0.5_μm_thick_by_direct_absorption_percent": 21.0}, "ground_state": {"method": "r²SCAN+rVV10", "program": "dft", "energy_above_hull_meV_per_atom": 0, "magnetic_order": "none"}, "notes_on_the_results": {"notes": ["Every transition is moved up by 0.39 eV, which makes the least direct gap 1.90 eV, as in HSE06. The band gap in HSE06 is 1.68 eV, and without phonons nothing is absorbed between the two.", "The transition across r²SCAN+rVV10's least direct gap, at the zone-boundary point k = (0.5, 0.5, 0), is allowed: its Kane energy 2|p|²/m is 1.34 eV, as a mean over polarisations (0.16 across c and 3.7 along c).", "The polarisations' onsets lie close together: their spread, from where one reaches 1 per μm to where all do, is 0.04 eV.", "Up to 9 eV, the mean ε₂, smoothed by 0.1 eV, has a peak of 22 at 3.4 eV.", "Light of 589 nm lies above the direct gap, so the index there is the real part of a complex one, which we haven't tested and which can change fast with the wavelength. The mean index rises by 0.1480 from 656 to 486 nm, for an Abbe number of 24.8, which doesn't count, since the crystal absorbs at or near those wavelengths.", "Sunlight (AM1.5G) offers 23.1 mA/cm² above the band gap of 1.68 eV, of which a film 500 nm thick on a mirror, with no reflection at its front, absorbs 16.6 by direct transitions. With only the radiative loss of a perfect absorber with that gap, a film's efficiency would be 21.0%.", "Spin–orbit coupling, which is left out, narrows the least direct gap by 0.40 eV, and may move the onsets by as much. The absorption at 589 nm could then be much stronger. A solar cell's efficiency could be far from this one.", "The remaining notes are on the crystal's structure and ground state.", "The ground state's band edges weren't searched for again with spin–orbit coupling, so its gap with that may be too wide."]}, "run_times": {"this_property": ["HSE06 single point with band energies (20 atoms, 3×3×3 k-mesh, bands at 3 k-points): 85 s on 16 vCPUs (AMD EPYC).", "r²SCAN+rVV10 single point with independent-particle optics (20 atoms, 3×3×3 k-mesh, 252 bands, k·p interpolation between the k-points): 2.2 min on 4 vCPUs (AMD EPYC).", "r²SCAN+rVV10 single point with independent-particle optics (20 atoms, 3×3×3 k-mesh, 1 k-point for the optics, 49 empty bands): 55 s on 4 vCPUs (AMD EPYC).", "Together these used 35 vCPU-minutes."]}}